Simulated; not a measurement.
{"formula": "Ti6MoRu", "space_group": "I4/mmm", "property": "plasma frequency and Fermi velocity", "method": {"name": "r²SCAN", "program": "The DFT code and BoltzTraP2 26.3.1", "known_error": "In our tests on 28 metals, its plasma frequencies missed the measured ones by 13% in the median and were mostly too high, most of all in the magnets Fe and FeSn, at 1.7 and 2.6 times the measured."}, "notes": ["BoltzTraP2 interpolated the bands from 957 irreducible k-points. The sums over the Fermi surface are at 300 K, without spin–orbit coupling. The plasma frequency is Drude's, unscreened. All electrons are taken to have one mean free path λ, which isn't calculated. Correlations that make electrons heavier are left out.", "These are the figures of the magnetic order that is given, and can change much with that order.", "The remaining notes are on the crystal's structure and ground state.", "r²SCAN can give a metal moments that are too large, or that the real one lacks, and can choose the wrong order."], "structure": {"cell": {"a": 4.432, "c": 13.267}, "sites": [["Ti", "4e", 0, 0, 0.2486], ["Ti", "8g", 0, 0.5, 0.1114], ["Mo", "2a", 0, 0, 0], ["Ru", "2b", 0, 0, 0.5]], "relaxed_in": "r²SCAN", "starting_structure": "a calculated one from the Alexandria database"}, "values": {"plasma_frequency_eV": 3.87, "rms_fermi_velocity_1e5_m_per_s": 3.39, "resistivity_times_mean_free_path_1e-16_ohm_m2": 11.8, "lowest_plasma_frequency_eV": 2.63, "highest_plasma_frequency_eV": 4.36, "resistivity_times_mean_free_path_along_best_axis_1e-16_ohm_m2": 9.5, "resistivity_times_mean_free_path_along_worst_axis_1e-16_ohm_m2": 22.3}, "ground_state": {"method": "r²SCAN", "program": "dft", "energy_above_hull_meV_per_atom": 50, "magnetic_order": "antiferromagnetic"}, "notes_on_the_results": {"notes": ["The plasma frequency is 4.36 eV in the ab plane and 2.63 along c, with a root mean square of 3.87. On their own k-mesh, these sums have 0.82 states per eV and atom at the Fermi level.", "The resistivity times λ is 9.50 × 10⁻¹⁶ Ω m² in the ab plane and 22.3 along c, with a harmonic mean of 11.8."]}, "run_times": {"this_property": ["r²SCAN single point with band energies, 8 runs (8 atoms, 800 k-points, spin-polarised): from 22 s (bands at 65 k-points) to 48 s (bands at 387 k-points) on 16 vCPUs (AMD EPYC), summing to 4.9 min.", "BoltzTraP2, band interpolation and Boltzmann transport, 4 runs (8 atoms, 16 bands): from 5 s (65 irreducible k-points) to 11 s (957 irreducible k-points) on 4 vCPUs (Intel Xeon), summing to 29 s.", "Together these used 81 vCPU-minutes."]}}